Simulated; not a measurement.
{"formula": "Ca2PdSi2", "space_group": "C2/m", "property": "plasma frequency and Fermi velocity", "method": {"name": "r²SCAN", "program": "The DFT code and BoltzTraP2 26.3.1", "known_error": "In our tests on 28 metals, its plasma frequencies missed the measured ones by 13% in the median and were mostly too high, most of all in the magnets Fe and FeSn, at 1.7 and 2.6 times the measured."}, "notes": ["BoltzTraP2 interpolated the bands from 796 irreducible k-points. The sums over the Fermi surface are at 300 K, without spin–orbit coupling. The plasma frequency is Drude's, unscreened. All electrons are taken to have one mean free path λ, which isn't calculated. Correlations that make electrons heavier are left out."], "values": {"plasma_frequency_eV": 3.36, "rms_fermi_velocity_1e5_m_per_s": 4.78, "resistivity_times_mean_free_path_1e-16_ohm_m2": 22.2, "lowest_plasma_frequency_eV": 2.12, "highest_plasma_frequency_eV": 3.98, "resistivity_times_mean_free_path_along_best_axis_1e-16_ohm_m2": 16.0, "resistivity_times_mean_free_path_along_worst_axis_1e-16_ohm_m2": 51.4}, "structure": {"cell": {"a": 10.505, "b": 4.359, "c": 10.406, "beta": 119}, "sites": [["Ca", "4i", 0.0044, 0, 0.3224], ["Ca", "4i", 0.1918, 0, 0.1113], ["Pd", "4i", 0.2702, 0, 0.6368], ["Si", "4i", 0.3662, 0, 0.4465], ["Si", "4i", 0.4922, 0, 0.1115]], "relaxed_in": "r²SCAN", "starting_structure": "a calculated one from the Open Quantum Materials Database"}, "ground_state": {"method": "r²SCAN", "program": "dft", "energy_above_hull_meV_per_atom": 25, "magnetic_order": "none"}, "notes_on_the_results": {"notes": ["The plasma frequency is 3.98 eV along b, 3.68 at 2° from the normal to the bc plane and 2.12 at 2° from c, with a root mean square of 3.36. On their own k-mesh, these sums have 0.39 states per eV and atom at the Fermi level.", "The resistivity times λ is 16.0 × 10⁻¹⁶ Ω m² along b, 18.7 at 3° from the normal to the bc plane and 51.4 at 3° from c, with a harmonic mean of 22.2."]}, "run_times": {"this_property": ["r²SCAN single point with band energies, 5 runs (10 atoms, 240 k-points): from 11 s (bands at 128 k-points) to 29 s (bands at 320 k-points) on 16 vCPUs, summing to 94 s.", "BoltzTraP2, band interpolation and Boltzmann transport, 3 runs (10 atoms, 5 bands): from 3 s (128 irreducible k-points) to 5 s (796 irreducible k-points) on 4 vCPUs (AMD EPYC), summing to 11 s.", "Together these used 26 vCPU-minutes."]}}